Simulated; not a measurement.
{"formula": "Ru4IrGa5", "space_group": "P4/mmm", "property": "Bader charges", "method": {"name": "r²SCAN, with Bader's analysis of the density", "program": "our DFT code", "known_error": "In our tests on over 100 crystals, our DFT code's and VASP's mean charges of an element differed by 0.01 e in the median, and by about 0.3 e at most, in perchlorates, where our DFT code's match a calculation with all the electrons."}, "notes": ["Sites are numbered by element in the order of the structure's list, and are given only where an element's atoms differ by 0.05 e or more.", "A Bader charge is not an oxidation state: in a salt it's usually smaller, and in an alloy it also counts how the atoms share the space.", "Our own script averages the atoms' charges, and gives any maximum of the density on a bond between two like atoms of a non-metal or metalloid to those atoms.", "Electrons between the atoms, as in an electride, count as an atom's unless the density has a maximum there.", "The values leave out spin–orbit coupling."], "caution": "The crystal's structure or ground state is in some doubt; see the notes after the results.", "values": {"mean_charges_e": {"Ru": -0.57, "Ir": -0.9, "Ga": 0.63}, "charges_of_unlike_sites_e": {"Ga1": 0.56, "Ga2": 0.74, "Ga3": 0.57}, "mean_basin_volumes_Å3": {"Ru": 16.1, "Ir": 18.2, "Ga": 10.5}}, "structure": {"cell": {"a": 3, "c": 15.034}, "sites": [["Ru", "2g", 0, 0, 0.2006], ["Ru", "2g", 0, 0, 0.4003], ["Ir", "1a", 0, 0, 0], ["Ga", "1d", 0.5, 0.5, 0.5], ["Ga", "2h", 0.5, 0.5, 0.1038], ["Ga", "2h", 0.5, 0.5, 0.3011]], "relaxed_in": "r²SCAN", "starting_structure": "a calculated one from the Alexandria database"}, "ground_state": {"method": "r²SCAN", "program": "our DFT code", "energy_above_hull_meV_per_atom": 14, "magnetic_order": "ferromagnetic", "kind_of_order_is_decided_in_this_method": false}, "notes_on_the_results": {"notes": ["The remaining notes are on the crystal's structure and ground state.", "The magnetic order is undecided, since the lowest states are too close to rank with confidence. DFT often gives a metal weak moments that the real one lacks, so this one's may not be real.", "Spin–orbit coupling takes the ground state's largest spin moment from 0.18 to 0.09 μB."]}, "run_times": {"this_property": ["Our DFT code, r²SCAN single point with Bader charges (10 atoms, 676 k-points, spin-polarised): 25 s on 16 vCPUs (AMD EPYC)."]}}